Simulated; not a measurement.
{"formula": "Gd3ONSe2", "space_group": "C2/m", "property": "band gap", "method": {"name": "HSE06, without phonons or spin–orbit coupling", "program": "dft", "known_error": "In our tests on 150 semiconductors to which it gave 1 to 4 eV, HSE06 missed the measured gap by 0.3 eV on average, and was up to about 1 eV too narrow in ionic ones."}, "notes": ["Whether the gap is direct is judged in the zone of the magnetic cell, which is twice as large as the crystal's primitive cell and folds its bands.", "HSE06 with spin–orbit coupling isn't set up here for magnets.", "The remaining notes are on the crystal's structure and ground state.", "r²SCAN can choose the wrong magnetic order, or give one to a crystal that really has none."], "caution": "The crystal's structure or ground state is in some doubt; see the notes after the results.", "structure": {"cell": {"a": 15.625, "b": 3.953, "c": 9.8, "beta": 97.49}, "sites": [["Gd", "4i", 0.0448, 0, 0.2611], ["Gd", "4i", 0.1963, 0, 0.6745], ["Gd", "4i", 0.3912, 0, 0.054], ["O", "4i", 0.4647, 0, 0.8608], ["N", "4i", 0.0972, 0, 0.8115], ["Se", "4i", 0.2124, 0, 0.1504], ["Se", "4i", 0.3714, 0, 0.5267]], "relaxed_in": "r²SCAN", "starting_structure": "a calculated one from the Materials Project"}, "values": {"band_gap_eV": 2.77, "gap_type": "direct", "least_direct_gap_eV": 2.77, "band_gap_with_spin_orbit_eV": null}, "ground_state": {"method": "r²SCAN", "program": "dft", "energy_above_hull_meV_per_atom": 1, "band_gap_eV": 2.23, "magnetic_order": "antiferromagnetic", "kind_of_order_is_decided_in_this_method": false}, "notes_on_the_results": {"notes": ["The remaining notes are on the crystal's structure and ground state.", "The magnetic order is undecided, since the lowest states are too close to rank with confidence."]}, "run_times": {"this_property": ["HSE06 single point with band energies (28 atoms, 20 k-points, bands at 5 k-points, spin-polarised): 1.8 min on 32 vCPUs (AMD EPYC)."]}}